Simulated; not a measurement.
{"formula": "V3MoO6", "space_group": "R3", "property": "surface energy and band edges", "of": {"face": "(1 0 -1 1)", "terminations": ["V, with O at 0.34 Å and O at 0.82 Å beneath it as cut", "O, with V at 0.49 Å, O at 0.86 Å and O at 1.35 Å beneath it as cut"]}, "method": {"name": "r²SCAN+U (U = 1 eV on V and 2.7 eV on Mo) on a slab", "program": "our DFT code"}, "notes": ["Those differ slightly, which adds to the error of any difference between the runs, and can by itself fail a check.", "The cut breaks 23.9 V–O (1.98 to 2.09 Å) bonds per nm², for the two new faces together.", "The slab's two sides differ, so its energy and stress are their means, and any pair of numbers is in the order of the terminations.", "In the slab's middle, the orbitals that have a U started from the crystal's own filling. Near its faces they went on from a thinner slab's, which had started from that too. The free atoms were slightly shaken. The outer ions' other fillings weren't searched, and one may lie lower.", "The slab is bare and stoichiometric. A learned potential (PET-OMat) chose its cut and starting positions, from which r²SCAN+U relaxed it, with its middle held.", "The remaining notes are on the crystal's structure and ground state.", "In r²SCAN+U, our DFT code puts Mo₂O₃, of which our lists have no measured sample, 0.2 eV per Mo below a mixture of Mo and MoO₂, with the metal at its fitted energy. VASP, whose U acts on other orbitals, puts it 0.1 eV above. So the energy of a reaction in which trivalent Mo changes its valence is unsure by a few tenths of an eV per Mo, which can bear on the energy above the hull.", "The gap in r²SCAN+U may be too narrow, but a U on Mo or W can also open a gap in a crystal that is really a metal.", "r²SCAN+U can choose the wrong magnetic order, or give one to a crystal that really has none."], "caution": "Some of these results are doubtful; see the notes after them.", "structure": {"cell": {"a": 5.098, "c": 14.124}, "sites": [["V", "3a", 0, 0, 0], ["V", "3a", 0, 0, 0.1992], ["V", "3a", 0, 0, 0.5005], ["Mo", "3a", 0, 0, 0.6973], ["O", "9b", 0.0048, 0.687, 0.5975], ["O", "9b", 0.0143, 0.3066, 0.1011]], "relaxed_in": "r²SCAN+U (U = 1 eV on V and 2.7 eV on Mo)", "starting_structure": "a calculated one from the Materials Project", "slab": {"atoms": 100, "thickness_A": 21.1, "surface_cell": {"a": 5.1, "b": 9.87, "gamma": 90.0}}}, "values": {"mean_surface_energy_J_per_m2": null, "ionisation_energy_eV": null, "electron_affinity_eV": null}, "ground_state": {"method": "r²SCAN+U", "program": "our DFT code", "energy_above_hull_meV_per_atom": 14, "magnetic_order": "antiferromagnetic"}, "notes_on_the_results": {"notes": ["The slab, or the cell that it's set against, may not have kept the crystal's state of spins and orbitals. So its figures are unreliable, and none is given as a value."], "on_the_method": {"known_error": "None applies, since it gives no value."}}, "run_times": {"this_property": ["The learned potential PET-OMat, first guess at the structure, which DFT may not use (20 atoms): 8 s on 4 vCPUs (Intel Xeon).", "The learned potential PET-OMat, screening and relaxations of candidate slabs, 4 runs: from 49 s (at most 96 atoms, 1 face) to 5.1 min (at most 200 atoms, 8 faces) on 16 vCPUs (AMD EPYC), summing to 9.4 min.", "Our DFT code, r²SCAN+U single point, 21 runs (spin-polarised): from 20 s (20 atoms, 144 k-points) to 13 min (100 atoms, 18 k-points, cell with vacuum) on 16 vCPUs (AMD EPYC), summing to 63 min.", "Our DFT code, r²SCAN+U single point, 2 runs (60 atoms, 121 k-points, spin-polarised, cell with vacuum): 11 to 12 min each on 32 vCPUs (AMD EPYC).", "Our DFT code, r²SCAN+U relaxation in a fixed cell, 13 runs (spin-polarised): from 69 s (20 atoms, 144 k-points, 5 steps) to 13 min (100 atoms, 15 k-points, cell with vacuum, 8 steps) on 16 vCPUs (AMD EPYC), summing to 77 min.", "Our DFT code, r²SCAN+U single point with band energies, 6 runs (spin-polarised): from 10 s (20 atoms, 100 k-points, bands at 1 k-point) to 10 min (100 atoms, 18 k-points, bands at 22 k-points, cell with vacuum) on 16 vCPUs (AMD EPYC), summing to 40 min.", "Our DFT code, r²SCAN+U single point with band energies (20 atoms, 32 k-points, bands at 1 k-point, spin-polarised): 15 s on 4 vCPUs (AMD EPYC).", "Our DFT code, HSE06 single point with band energies (20 atoms, 32 k-points, bands at 3 k-points, spin-polarised): 68 s on 16 vCPUs (Intel Xeon).", "Our DFT code, HSE06 single point, with its SCF unconverged, 4 runs (spin-polarised, cell with vacuum): from 6.1 min (40 atoms, 16 k-points) to 21 min (60 atoms, 8 k-points) on 16 vCPUs (AMD EPYC), summing to 52 min.", "Our DFT code, HSE06 single point, unfinished, 2 runs (60 atoms, 8 k-points, spin-polarised, cell with vacuum): 10 h each on 16 vCPUs (AMD EPYC).", "Our DFT code, r²SCAN+U single point, with its SCF unconverged, 2 runs (60 atoms, 36 k-points, spin-polarised, cell with vacuum): 73 to 76 min each on 16 vCPUs (AMD EPYC).", "Our DFT code, r²SCAN+U single point, out of memory, 2 runs (60 atoms, 36 k-points, spin-polarised, cell with vacuum): 6 to 7 s each on 16 vCPUs (AMD EPYC).", "Our DFT code, r²SCAN+U single point (60 atoms, 36 k-points, spin-polarised, cell with vacuum): 79 min on 32 vCPUs (Intel Xeon).", "Our DFT code, r²SCAN+U single point (60 atoms, 36 k-points, spin-polarised, cell with vacuum): 49 min on 16 vCPUs (AMD EPYC).", "Our DFT code, HSE06 single point, 2 runs (40 atoms, 16 k-points, spin-polarised, cell with vacuum): 67 min to 1.9 h each on 16 vCPUs (AMD EPYC).", "Together these used 540 vCPU-hours.", "These runs were for 5 cuts of its faces together."]}}